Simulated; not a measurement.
{"formula": "Zn2GeSiP4", "space_group": "I-4", "property": "Seebeck coefficient against doping and temperature", "of": {"carriers": "electrons"}, "method": {"name": "Boltzmann equation at a constant relaxation time, on r²SCAN's bands with spin–orbit coupling", "program": "The DFT code and BoltzTraP2 26.3.1"}, "notes": ["BoltzTraP2 interpolated the bands from 435 k-points that symmetry leaves distinct, and misses further points near the edges by about 2 meV.", "Each mass is that of one parabolic band with as many electrons and the same conductivity or Seebeck coefficient.", "The values without an axis are for grains of all orientations side by side.", "While one sign of carrier conducts, the coefficient depends on how the relaxation time changes with energy, and not on its length. The second set of values has scattering in proportion to the density of states, which in doped crystals missed measurements by more, nearly always falling short, and sometimes had the wrong sign.", "Doping only moves the Fermi level in the static crystal's bands, which is crude at 10²¹ per cm³. Phonon drag and polarons are left out, and whether the crystal can be so doped or so heated isn't calculated.", "The remaining notes are on the crystal's structure and ground state.", "The gap in r²SCAN is typically 20 to 30% too narrow, by our tests."], "caution": "Some of these results are doubtful; see the notes after them.", "values": {"net_doping_per_cm3": [1e+18, 1e+19, 1e+20, 1e+21], "seebeck_coefficient_microvolt_per_K": {"300 K": [-434, -244, -97, -46], "600 K": [-548, -353, -180, -87], "900 K": [-629, -433, -250, -123]}, "seebeck_coefficient_with_scattering_by_density_of_states_microvolt_per_K": {"300 K": [-368, -182, -56, -12], "600 K": [-470, -276, -109, -26], "900 K": [-533, -337, -155, -42]}, "seebeck_coefficient_by_axis_microvolt_per_K": {"a": {"300 K": [-436, -246, -101, -51], "600 K": [-559, -364, -194, -95], "900 K": [-648, -452, -270, -132]}, "c": {"300 K": [-432, -241, -94, -36], "600 K": [-537, -342, -165, -72], "900 K": [-606, -410, -225, -105]}}, "conductivity_over_relaxation_time_1e18_per_ohm_m_s": {"300 K": [0.048, 0.47, 4.3, 42], "600 K": [0.044, 0.44, 4.3, 41], "900 K": [0.043, 0.43, 4.2, 40]}, "conductivity_over_relaxation_time_by_axis_1e18_per_ohm_m_s": {"a": {"300 K": [0.035, 0.34, 3.3, 41], "600 K": [0.034, 0.34, 3.4, 41], "900 K": [0.035, 0.35, 3.6, 40]}, "c": {"300 K": [0.073, 0.72, 6.5, 42], "600 K": [0.065, 0.64, 6.0, 42], "900 K": [0.058, 0.58, 5.5, 41]}}, "undoped_seebeck_coefficient_microvolt_per_K": {"900 K": 152}, "undoped_seebeck_coefficient_with_scattering_by_density_of_states_microvolt_per_K": {"900 K": -235}, "undoped_seebeck_coefficient_by_axis_microvolt_per_K": {"a": {"900 K": 229}, "c": {"900 K": 34}}, "undoped_conductivity_over_relaxation_time_1e18_per_ohm_m_s": {"900 K": 0.0015}, "undoped_conductivity_over_relaxation_time_by_axis_1e18_per_ohm_m_s": {"a": {"900 K": 0.0013}, "c": {"900 K": 0.0018}}, "undoped_carriers_of_each_sign_per_cm3": {"900 K": 1.5e+16}, "fermi_level_above_the_conduction_band_bottom_eV": {"300 K": [-0.06, 0.0, 0.11, 0.38], "600 K": [-0.19, -0.07, 0.08, 0.36], "900 K": [-0.34, -0.16, 0.04, 0.34]}, "conductivity_mass_in_electron_masses": {"300 K": [0.59, 0.6, 0.65, 0.68], "600 K": [0.64, 0.64, 0.66, 0.69], "900 K": [0.66, 0.66, 0.67, 0.7]}, "seebeck_mass_in_electron_masses": {"300 K": [0.63, 0.64, 0.75, 1.5], "600 K": [0.76, 0.78, 0.87, 1.5], "900 K": [0.96, 0.97, 1.1, 1.5]}, "highest_power_factor_over_relaxation_time_1e10_W_per_m_K2_s": {"300 K": 8.8, "600 K": 31, "900 K": 60}, "doping_at_that_power_factor_per_cm3": {"300 K": 1e+21, "600 K": 1e+21, "900 K": 1e+21}, "seebeck_coefficient_at_that_power_factor_microvolt_per_K": {"300 K": -46, "600 K": -87, "900 K": -123}, "with_a_coefficient_of_at_least_100_microvolt_per_K": {"highest_power_factor_over_relaxation_time_1e10_W_per_m_K2_s": {"300 K": 4.1, "600 K": 27}, "doping_at_that_power_factor_per_cm3": {"300 K": 9e+19, "600 K": 7e+20}, "seebeck_coefficient_at_that_power_factor_microvolt_per_K": {"300 K": -101, "600 K": -101}}, "gap_of_these_bands_eV": 1.38}, "structure": {"cell": {"a": 5.413, "c": 10.595}, "sites": [["Zn", "2a", 0, 0, 0], ["Zn", "2c", 0, 0.5, 0.25], ["Ge", "2b", 0, 0, 0.5], ["Si", "2d", 0, 0.5, 0.75], ["P", "8g", 0.2395, 0.2563, 0.6277]], "relaxed_in": "r²SCAN", "starting_structure": "a calculated one from the Open Quantum Materials Database"}, "ground_state": {"method": "r²SCAN", "program": "dft", "energy_above_hull_meV_per_atom": 0, "magnetic_order": "none"}, "notes_on_the_results": {"notes": ["The bands have a gap of 1.38 eV, against a gap of 1.39 eV without spin–orbit coupling.", "Within 0.3 eV of their bottom, the conduction bands have minima at the zone-boundary point k = (0, 0, 1) (one valley), at a point near k = (0, 0, 0.19) (2 valleys, 0.24 eV higher) and at the zone-boundary point k = (0.5, 0.5, 0) (2 valleys, 0.28 eV higher). Here k is in the reciprocal axes of the conventional cell. Valleys with a barrier of under 15 meV between them count as one.", "The undoped values hang on the gap, and the coefficient above all on the assumption that electrons and holes have the same relaxation time. At 900 K the two sets disagree even in its sign, so the bands alone don't settle it. At 900 K they hold only for a perfect crystal, since a real one's defects can outnumber so few carriers. At 300 and 600 K the gap is too wide for the sums to give them.", "The highest power factor is sought among the dopings of 10¹⁷ to 10²¹ per cm³ that give the coefficient the carriers' own sign, and leave the Fermi level within 0.5 eV of the gap. At 300, 600 and 900 K it is still rising at one of those limits. At 300 and 600 K its coefficient is under 100 μV/K in size, so the carriers' own conduction of heat would leave a poor thermoelectric."], "on_the_method": {"known_error": "In our only tests with gaps over 1 eV in r²SCAN, on three oxides and TiCoSb, whose gaps reach 2.2 eV, it fell short of all 14 measured coefficients, typically by a third."}}, "run_times": {"this_property": ["r²SCAN+SOC single point with band energies, 4 runs (8 atoms, 75 k-points): from 11 s (bands at 39 k-points) to 33 s (bands at 244 k-points) on 16 vCPUs (AMD EPYC), summing to 77 s.", "BoltzTraP2, band interpolation and Boltzmann transport (8 atoms, 16 bands, 435 irreducible k-points): 26 s on 4 vCPUs (Intel Xeon).", "BoltzTraP2, band interpolation and search for valleys (8 atoms, 16 bands, 435 irreducible k-points): 30 s on 4 vCPUs (Intel Xeon).", "Together these used 24 vCPU-minutes."]}}